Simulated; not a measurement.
{"guest": "P", "face": "Ir(100)", "about": "P on the face and between the atoms under it. That bears on whether it gathers at the face of a growing film of Ir, or is buried in it. The real clean face rebuilds into a denser layer, for which this cell has no room.", "coverage": "1 P atom in the cell, or 1.7 on each nm²", "method": "Plane-wave PAW DFT in VASP 6.6.1, with its usual datasets at 450 eV. rev-vdW-DF2 made the structures, from the proposals of the learned potential PET-MAD. RPBE, BEEF-vdW and r²SCAN+rVV10 are single points on those, with all lengths scaled to each one's own lattice. The face is an ideal one, in a small cell with no other defect, and energies are electronic unless they say otherwise. The slab is Ir48, 9.6 Å thick with its lowest 16 atoms held, in a cell of 0.60 nm² by 23.2 Å. Its k-mesh is 3×3 for structures and 5×5 for energies, which are extrapolated from a Gaussian smearing of 0.2 eV, and have a dipole correction. The slab's runs have no spin, and each state was tested for a magnet from one start in rev-vdW-DF2. Against rev-vdW-DF2's, lengths are +0.7% in RPBE, +0.6% in BEEF-vdW, -0.4% in r²SCAN+rVV10. A depth is measured from the surface that a ball of radius 4 Å traces as it rolls over the film's nuclei. An atom is on the face where that is negative, shallow down to 2.15 Å, and deep from there to 4.3 Å.", "search": "PET-MAD relaxed 37 starts of the atom, on the face and under it, and found 2 minima that leave the other atoms on their sites. DFT relaxed the lowest few of each zone, and also started in up to three shallow holes where PET-MAD has no minimum. A zone's state is the lowest that ended there. Any structure in which whole planes of the film had slid was set aside, even if lower, since these values are for the unfaulted film. PET-MAD then tried 0 bands between near minima, and 0 pushes of the atom. A top is the highest saddle that DFT converged on the lowest route that was found between two states, and was followed down on both sides. A route may begin at any site on the face whose depth is less than −0.8 Å, since moves along the face are taken to be easier. A lower state or route may exist, and a hop this near the face needn't have the bulk's barrier. Last, as a test, each buried state with a film atom over 0.6 Å off its clean site was shaken at random, by about 0.08 Å an atom, and relaxed again. One such shake can miss an unstable state.", "known_errors": ["Our check against measurements, mostly quoted ones, had only lone atoms in pure metals, with no halogen and only two on a lattice site. It added the interstitials' zero-point energies. For the deepest H's energy against the enthalpy of solution in the bulk, in 14 cases (H), rev-vdW-DF2 was off by a mean 0.11 eV (24% of their mean size), and by 21% in the changes between them, which met our mark. The first figure is 42% in RPBE, 52% in BEEF-vdW and 23% in r²SCAN+rVV10. For the face's state against the deepest, beside the enthalpy of segregation, in 15 cases (C, S, Si and H), rev-vdW-DF2 was off by a mean 0.29 eV (23% of their mean size), and by 56% in the changes between them, which missed our mark. The first figure is 25% in RPBE, 25% in BEEF-vdW and 30% in r²SCAN+rVV10. Those on a lattice site were off by 0.70 eV (50%) and 0.75 eV (79%), against measurements that we had marked beforehand as weak.", "For the barriers against measured ones, most of which are of diffusion in the bulk and were set beside the inner hop's, in 15 cases (C, H, N and O), rev-vdW-DF2 was off by a mean 0.24 eV (18% of their mean size), and by 34% in the changes between them, which missed our mark. The first figure is 17% in RPBE, 19% in BEEF-vdW and 19% in r²SCAN+rVV10.", "In random samples, the differences between a case's states and tops moved by a mean 0.01 eV (1% of their mean size) and at most 0.10 eV, in 174 cases, with two more k-points each way in rev-vdW-DF2. Lone atoms' formation energies then moved by a mean 0.01 eV (1% of their mean size) and at most 0.14 eV, in 171 cases. The Bader charges' grid wasn't tested.", "Our DFT code, a second code with its own datasets, differed on the energies between states and tops by a mean 0.02 eV (1% of their mean size) and at most 0.14 eV, in 122 cases, and in r²SCAN+rVV10 by a mean 0.02 eV (1% of their mean size) and at most 0.15 eV, in 122 cases. It didn't repeat the formation energies.", "On lattice sites, a larger slab moved those differences in rev-vdW-DF2 by a mean 0.11 eV (13% of their mean size) and at most 0.53 eV, in 18 cases, and the formation energies by a mean 0.09 eV (5% of their mean size) and at most 0.59 eV, in 20 cases.", "Between the atoms, a larger slab moved those differences in rev-vdW-DF2 by a mean 0.08 eV (4% of their mean size) and at most 0.37 eV, in 9 cases, and the formation energies by a mean 0.05 eV (4% of their mean size) and at most 0.20 eV, in 9 cases.", "With three times the starts, on the same potential, 1 of 119 states and 1 of 15 tops were new or over 0.05 eV lower."], "doubts": ["Some of these results are doubtful; see the notes after them."], "notes_on_the_results": {"doubts": ["The state on the face wasn't fully relaxed, and has a force of 0.05 eV/Å.", "The shallow state has one of the film's atoms 1.3 Å off its site, so its energy includes that rearrangement.", "The deep state has one of the film's atoms 1.4 Å off its site, so its energy includes that rearrangement."]}, "run_times": ["rev-vdW-DF2 single points on a crystal at several volumes in VASP (1 atoms): 359 s on 16 vCPUs (AMD EPYC).", "RPBE single points on a crystal at several volumes in VASP (1 atoms): 35 s on 16 vCPUs (AMD EPYC).", "BEEF-vdW single points on a crystal at several volumes in VASP (1 atoms): 226 s on 16 vCPUs (Intel Xeon).", "r²SCAN+rVV10 single points on a crystal at several volumes in VASP (1 atoms): 80 s on 16 vCPUs (AMD EPYC).", "a search with the learned potential PET-MAD, 4 runs (48 to 49 atoms): 29 to 337 s each on 16 vCPUs (AMD EPYC, Intel Xeon).", "rev-vdW-DF2 relaxation of a slab in VASP, with the learned potential PET-MAD choosing the steps, 10 runs (48 to 49 atoms): 417 to 2,125 s each on 16 vCPUs (AMD EPYC, Intel Xeon).", "rev-vdW-DF2 single point on a slab in VASP, with Bader's charges by critic2, 6 runs (48 to 49 atoms): 307 to 939 s each on 16 vCPUs (AMD EPYC, Intel Xeon).", "RPBE, BEEF-vdW and r²SCAN+rVV10 single points on a slab in VASP, 6 runs (48 to 49 atoms): 1,706 to 3,787 s each on 16 vCPUs (AMD EPYC, Intel Xeon).", "rev-vdW-DF2 test for spin in VASP (48 atoms): 1,022 s on 16 vCPUs (AMD EPYC).", "rev-vdW-DF2 test for spin, force constants of a guest, and single point without it in VASP, 5 runs (49 atoms): 1,447 to 5,440 s each on 16 vCPUs (AMD EPYC).", "rev-vdW-DF2 band between two minima in VASP, with the learned potential PET-MAD choosing the steps, 2 runs (49 atoms): 6,308 to 12,054 s each on 32 vCPUs (AMD EPYC, Intel Xeon).", "rev-vdW-DF2 relaxation of a molecule, and its single points in four functionals, in VASP, 2 runs (2 to 4 atoms): 132 to 197 s each on 16 vCPUs (AMD EPYC)."]}